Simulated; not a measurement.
{"material": "amorphous SiO₂/largely crystalline HfO₂ with an oxide layer of 75% Sn and 25% Na", "family": "dipole layers between amorphous silica and largely crystalline hafnia", "design": {"dopant": "Na", "codopant": "Sn", "share": 75}, "added_cations_1e14_per_cm2": {"Na": 1.81, "Sn": 5.44}, "method": "Learned potentials made this structure. NEP89 quenched the two films, and PET-MAD relaxed them, and then, with every mass set to 25 u, melted the middle of the stack at 5000 K, held it at 3200 K for 4.5 ps, cooled it to 1400 K in 9 ps and then to 100 K, and relaxed it. r²SCAN at 500 eV (PAW, Γ point, dipole correction) then relaxed it for up to 12 steps, towards 0.12 eV/Å. Atoms tagged 0 stayed where the potentials put them, and those tagged 2 moved as one body. The undoped stacks' and crystalline oxides' values were calculated beforehand in the DFT code, with the same PAW files. A threshold shift is the vacuum step of a blank, which is the same stack with a layer of HfO₂, less this stack's.", "check_against_measurements": "This method missed its check: for six elements, differences between mean shifts were 0.32 V off, where 0.25 was allowed and predicting no change gives 0.44. That supports a large change's direction, and not its size. The other quantities are unchecked. No measured shift was compared for Na. No measured shift was compared for Sn.", "limits": "There is no silicon channel, gate metal or fixed charge, and the layer was put at the interface by hand. The potentials have no explicit long-range electrostatics. PET-MAD's energies favour large dipoles more than r²SCAN's do, so it probably exaggerates differences between layers. The slab's free faces can set its gap. The melt's height is fixed by an assumed volume for each oxide, which the added thickness mostly repeats.", "note": "This is one small glass. Its step scatters from glass to glass by 0.6 to 1.2 V, depending on the layer, so only the mean of many is a prediction. A state's shares are as the DFT code divides it among the atoms, and another division would give other shares.", "zero_of_the_shifts": "The blank only adds HfO₂ to HfO₂, which should shift nothing, yet its vacuum step lies 0.26 ± 0.05 V from that of the stack with no layer, for an unknown cause. So the zero of these shifts is unsure by about that much, and those from the blank were mostly more negative than the measured ones.", "threshold_shift_of_all_cells_V": {"mean": -0.454, "standard_error": 0.077, "cells": 123, "mean_from_the_stack_with_no_layer": -0.196}, "r2SCAN": {"vacuum_step_hafnia_less_silica_eV": -0.48, "slab_gap_eV": 2.764, "highest_filled_state_shares": {"Si": 0.0, "O": 0.96, "Hf": 0.03, "Sn": 0.02, "Na": 0.0}, "lowest_empty_state_shares": {"Si": 0.07, "O": 0.57, "Hf": 0.01, "Sn": 0.34, "Na": 0.01}, "threshold_shift_V": -1.214, "largest_force_left_eV_per_angstrom": 0.11, "dopants": {"Na": {"effective_coordination_number": 4.45, "oxygen_bond_angstrom": 2.461, "share_of_its_oxygens_on_Si": 0.44, "share_of_its_oxygens_on_Hf": 0.67}, "Sn": {"effective_coordination_number": 4.94, "oxygen_bond_angstrom": 2.036, "share_of_its_oxygens_on_Si": 0.5, "share_of_its_oxygens_on_Hf": 0.58}}, "Si_O_Si_bridges": 39, "oxygens_on_one_Si": 18, "O_O_bonds": 0}, "structure_from_the_learned_potentials": {"cell_angstrom": [10.5, 10.5, 29.0], "elements": "Si O O O O O Si O O O O O Si Si O Si O O O Si O O O Si O Si Si Si O O Si Si O Si Si Si O O O Si Si O Si O O Si O O O O O Si O Si O O O O Si O Si O Si O O O O O O O O O O O O O O O Hf Hf O O O O O Hf Hf Hf Hf O O O O O O O Hf O Hf Hf O Hf O Hf Hf O O O O O Hf O O O O O O Hf O O O Hf O O Hf Hf O Hf O O Hf O Hf Hf O Hf O O O O O O Hf Hf O O O Sn Sn Na O O Sn O Na Sn O O O O O Sn O O Sn", "tags": "110111110011111110000100100001110110001000001000001010101010001011100111111222121221212111212211212222212221112112122112121111122212212211122211111111111111111111111", "positions_angstrom": [[9.581, 2.477, 15.083], [0.656, 3.848, 12.136], [5.498, 1.942, 7.769], [4.043, 5.559, 12.862], [4.495, 9.114, 11.418], [2.642, 6.449, 10.83], [1.929, 6.115, 9.388], [0.216, 1.369, 14.494], [8.62, 5.064, 6.67], [3.021, 6.167, 7.976], [6.099, 3.796, 13.234], [8.381, 2.88, 14.032], [5.883, 9.506, 10.696], [7.72, 10.169, 13.066], [2.875, 8.019, 13.232], [6.768, 2.566, 14.07], [5.795, 3.07, 10.64], [2.45, 4.68, 5.767], [6.457, 4.384, 7.998], [3.416, 8.642, 6.231], [3.221, 0.674, 7.409], [8.047, 5.799, 9.293], [1.993, 8.897, 7.027], [6.089, 3.212, 6.947], [4.543, 2.755, 17.965], [8.752, 9.887, 7.292], [2.376, 6.126, 6.461], [6.188, 8.374, 7.782], [5.011, 3.895, 5.944], [3.683, 1.721, 9.864], [0.074, 3.712, 10.629], [4.961, 1.711, 10.889], [9.232, 0.253, 5.992], [5.662, 5.381, 13.004], [5.486, 3.472, 16.811], [0.744, 7.982, 7.553], [3.233, 3.182, 7.762], [9.786, 8.64, 7.464], [0.978, 7.42, 9.071], [7.53, 5.58, 7.786], [8.826, 3.444, 6.571], [0.48, 1.343, 7.61], [0.002, 1.269, 6.05], [3.533, 9.895, 5.2], [8.994, 3.975, 10.954], [3.462, 3.5, 6.163], [7.404, 2.807, 6.1], [4.726, 8.61, 7.164], [8.807, 0.345, 8.611], [3.287, 2.171, 5.256], [6.604, 1.824, 19.866], [3.953, 1.818, 8.311], [1.46, 0.125, 12.364], [2.821, 0.724, 5.803], [1.496, 6.106, 13.349], [9.991, 2.781, 5.643], [9.279, 0.06, 12.707], [9.069, 2.975, 8.113], [2.837, 6.541, 12.456], [6.768, 6.92, 7.364], [9.789, 1.638, 8.67], [0.836, 6.633, 6.623], [0.234, 0.076, 13.41], [7.237, 9.408, 7.118], [5.907, 0.547, 10.243], [0.031, 2.175, 10.016], [6.294, 5.782, 11.538], [3.229, 7.18, 5.55], [1.272, 0.677, 5.289], [6.172, 6.395, 14.121], [6.814, 1.012, 13.461], [6.194, 8.538, 9.411], [1.648, 5.83, 16.344], [9.254, 1.912, 19.977], [4.018, 1.765, 20.164], [10.319, 5.307, 23.75], [2.262, 5.313, 23.79], [7.83, 3.565, 21.982], [0.101, 0.066, 19.644], [1.114, 0.058, 23.37], [6.45, 8.596, 19.498], [10.356, 3.557, 21.793], [2.263, 8.807, 23.79], [4.164, 7.202, 18.047], [5.063, 5.319, 23.732], [7.86, 7.101, 14.883], [3.694, 8.812, 22.255], [1.848, 0.149, 15.883], [8.075, 1.799, 18.237], [9.176, 8.796, 20.124], [5.065, 1.818, 23.733], [9.463, 7.148, 17.994], [10.356, 7.059, 21.794], [5.105, 7.064, 21.773], [9.278, 10.476, 18.152], [3.992, 8.8, 20.17], [8.947, 5.315, 22.278], [3.957, 5.221, 19.932], [8.946, 1.815, 22.277], [1.114, 7.06, 23.372], [7.832, 7.067, 21.982], [6.355, 0.067, 23.365], [5.064, 8.816, 23.729], [2.714, 8.721, 18.54], [1.115, 3.559, 23.372], [2.576, 0.059, 21.972], [5.104, 3.562, 21.777], [10.106, 6.787, 15.109], [8.149, 5.449, 16.01], [9.827, 5.324, 20.181], [6.356, 3.566, 23.365], [9.689, 3.77, 17.98], [2.284, 8.631, 16.438], [7.504, 5.317, 23.794], [1.973, 3.839, 18.598], [2.578, 3.562, 21.975], [10.319, 8.815, 23.749], [5.555, 3.548, 19.698], [8.724, 6.19, 13.006], [2.265, 1.808, 23.79], [6.796, 0.16, 18.002], [6.356, 7.067, 23.362], [6.518, 5.326, 19.778], [1.739, 6.771, 18.826], [0.011, 7.185, 19.729], [2.748, 1.79, 18.423], [8.879, 1.858, 16.35], [3.695, 1.812, 22.258], [7.506, 1.818, 23.8], [7.828, 0.068, 21.983], [0.19, 3.534, 19.657], [7.503, 8.818, 23.796], [3.694, 5.314, 22.257], [5.391, 0.074, 19.598], [2.575, 7.062, 21.97], [8.946, 8.818, 22.276], [6.811, 3.439, 17.792], [4.621, 4.83, 16.635], [1.259, 1.739, 19.841], [5.103, 0.065, 21.776], [10.323, 1.809, 23.746], [10.354, 0.055, 21.791], [9.866, 5.444, 16.819], [8.004, 8.859, 18.214], [0.615, 9.428, 14.531], [0.967, 4.773, 9.644], [3.44, 10.419, 14.702], [10.234, 5.077, 13.447], [3.019, 5.448, 17.853], [5.59, 9.896, 16.009], [7.305, 8.126, 16.563], [10.366, 3.936, 15.141], [3.359, 10.092, 12.765], [4.328, 1.33, 12.309], [8.108, 7.326, 11.124], [5.311, 6.91, 19.702], [7.167, 9.397, 11.706], [2.358, 1.912, 16.475], [3.987, 10.445, 18.161], [7.703, 9.07, 14.196], [1.493, 10.493, 17.977], [7.179, 4.41, 10.471], [1.233, 8.917, 19.937], [5.948, 2.591, 15.491], [1.509, 7.446, 15.036]]}, "structure_after_r2SCAN": {"cell_angstrom": [10.5, 10.5, 29.0], "elements": "Si O O O O O Si O O O O O Si Si O Si O O O Si O O O Si O Si Si Si O O Si Si O Si Si Si O O O Si Si O Si O O Si O O O O O Si O Si O O O O Si O Si O Si O O O O O O O O O O O O O O O Hf Hf O O O O O Hf Hf Hf Hf O O O O O O O Hf O Hf Hf O Hf O Hf Hf O O O O O Hf O O O O O O Hf O O O Hf O O Hf Hf O Hf O O Hf O Hf Hf O Hf O O O O O O Hf Hf O O O Sn Sn Na O O Sn O Na Sn O O O O O Sn O O Sn", "tags": "110111110011111110000100100001110110001000001000001010101010001011100111111222121221212111212211212222212221112112122112121111122212212211122211111111111111111111111", "positions_angstrom": [[10.238, 2.327, 14.88], [0.943, 3.721, 12.049], [5.498, 1.942, 7.769], [4.529, 5.42, 12.728], [5.058, 8.999, 11.563], [2.898, 6.397, 10.762], [2.029, 6.12, 9.389], [0.863, 1.229, 14.307], [8.62, 5.064, 6.67], [3.021, 6.167, 7.976], [6.736, 3.725, 13.023], [9.067, 2.79, 13.801], [6.292, 9.497, 10.664], [8.211, 10.019, 12.917], [3.368, 7.833, 13.204], [7.451, 2.484, 13.842], [5.935, 3.08, 10.508], [2.45, 4.68, 5.767], [6.457, 4.384, 7.998], [3.416, 8.642, 6.231], [3.221, 0.674, 7.409], [8.152, 5.757, 9.245], [1.993, 8.897, 7.027], [6.089, 3.212, 6.947], [5.48, 2.606, 17.785], [8.752, 9.887, 7.292], [2.376, 6.126, 6.461], [6.188, 8.374, 7.782], [5.011, 3.895, 5.944], [3.838, 1.654, 9.875], [0.247, 3.675, 10.601], [5.186, 1.677, 10.823], [9.232, 0.253, 5.992], [6.144, 5.311, 12.985], [6.391, 3.352, 16.642], [0.744, 7.982, 7.553], [3.233, 3.182, 7.762], [9.786, 8.64, 7.464], [1.033, 7.411, 9.079], [7.53, 5.58, 7.786], [8.826, 3.444, 6.571], [0.48, 1.343, 7.61], [0.002, 1.269, 6.05], [3.533, 9.895, 5.2], [9.205, 4.023, 10.965], [3.462, 3.5, 6.163], [7.404, 2.807, 6.1], [4.726, 8.61, 7.164], [8.807, 0.345, 8.611], [3.287, 2.171, 5.256], [7.641, 1.717, 19.674], [3.953, 1.818, 8.311], [1.959, -0.178, 12.264], [2.821, 0.724, 5.803], [2.029, 5.874, 13.284], [9.991, 2.781, 5.643], [9.82, -0.234, 12.722], [9.069, 2.975, 8.113], [3.284, 6.389, 12.37], [6.768, 6.92, 7.364], [9.789, 1.638, 8.67], [0.836, 6.633, 6.623], [0.79, -0.154, 13.372], [7.237, 9.408, 7.118], [6.149, 0.526, 10.184], [0.088, 2.147, 9.986], [6.744, 5.835, 11.556], [3.229, 7.18, 5.55], [1.272, 0.677, 5.289], [6.654, 6.203, 14.194], [7.42, 0.952, 13.212], [6.324, 8.504, 9.379], [2.422, 5.644, 16.236], [10.3, 1.706, 19.854], [5.071, 1.583, 19.984], [11.436, 5.133, 23.578], [3.379, 5.139, 23.617], [8.947, 3.391, 21.809], [1.135, -0.093, 19.497], [2.231, -0.116, 23.198], [7.494, 8.426, 19.332], [11.473, 3.383, 21.621], [3.38, 8.633, 23.617], [5.149, 7.041, 17.839], [6.18, 5.145, 23.559], [8.419, 6.931, 14.798], [4.811, 8.638, 22.083], [2.494, -0.008, 15.845], [9.076, 1.687, 18.1], [10.235, 8.667, 19.935], [6.182, 1.644, 23.561], [10.409, 6.966, 17.861], [11.473, 6.885, 21.621], [6.222, 6.89, 21.6], [10.348, 10.376, 17.932], [5.058, 8.613, 19.984], [10.064, 5.141, 22.105], [4.997, 5.062, 19.77], [10.063, 1.641, 22.105], [2.231, 6.886, 23.2], [8.949, 6.893, 21.81], [7.472, -0.107, 23.193], [6.181, 8.642, 23.557], [3.732, 8.562, 18.39], [2.232, 3.385, 23.2], [3.693, -0.115, 21.799], [6.221, 3.388, 21.604], [10.772, 6.596, 15.051], [8.831, 5.29, 15.918], [10.876, 5.147, 19.969], [7.473, 3.392, 23.192], [10.542, 3.466, 17.848], [2.983, 8.452, 16.354], [8.621, 5.143, 23.622], [2.934, 3.689, 18.442], [3.695, 3.388, 21.802], [11.436, 8.641, 23.577], [6.561, 3.43, 19.508], [9.277, 6.177, 12.977], [3.383, 1.634, 23.617], [7.826, 0.003, 17.881], [7.473, 6.893, 23.189], [7.55, 5.191, 19.528], [2.773, 6.618, 18.694], [1.038, 7.025, 19.56], [3.737, 1.622, 18.26], [9.511, 1.654, 16.096], [4.812, 1.638, 22.085], [8.624, 1.644, 23.627], [8.945, -0.106, 21.811], [1.186, 3.335, 19.495], [8.621, 8.644, 23.623], [4.811, 5.14, 22.085], [6.418, -0.064, 19.429], [3.692, 6.888, 21.798], [10.063, 8.644, 22.104], [7.735, 3.294, 17.584], [5.499, 4.689, 16.466], [2.302, 1.582, 19.713], [6.22, -0.109, 21.604], [11.441, 1.635, 23.574], [11.471, -0.119, 21.618], [10.559, 5.229, 16.738], [9.036, 8.755, 18.073], [1.202, 9.265, 14.542], [1.086, 4.773, 9.624], [4.064, 10.252, 14.666], [10.735, 4.985, 13.429], [3.935, 5.3, 17.666], [6.476, 9.748, 15.941], [8.252, 8.029, 16.454], [11.014, 3.774, 15.04], [3.858, 9.976, 12.765], [4.68, 1.274, 12.279], [8.607, 7.22, 11.068], [6.325, 6.759, 19.502], [7.722, 9.406, 11.451], [3.088, 1.749, 16.37], [5.02, 10.274, 17.98], [7.954, 8.891, 13.998], [2.532, 10.326, 17.911], [7.384, 4.361, 10.469], [2.274, 8.74, 19.794], [6.719, 2.496, 15.286], [2.172, 7.259, 14.99]]}, "run_times": ["melt and quench of 2 cells with the learned potential PET-MAD, 64 runs (165 atoms): 2,116 to 9,102 s each on 4 vCPUs (AMD EPYC, Intel Xeon).", "r²SCAN relaxation, 128 runs (165 atoms): 138 to 1,027 s each on 16 vCPUs (AMD EPYC, Intel Xeon).", "HSE06 single point, 4 runs (165 atoms): 750 to 912 s each on 16 vCPUs (Intel Xeon)."]}